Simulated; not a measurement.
{"subject": "diamond with Sn on 1.56% of the C sites (2.8×10²¹ cm⁻³)", "series": ["Dopants on 1.56% of the C sites of diamond (2.8×10²¹ cm⁻³)", "Sn in diamond"], "host": {"name": "diamond", "space_group": "Fd-3m", "conventional_vectors_ang": {"a": [3.56, 0.0, 0.0], "b": [0.0, 3.56, 0.0], "c": [0.0, 0.0, 3.56]}, "about": "Its lattice was relaxed beforehand in our DFT code, with r²SCAN.", "conduction_edge_at": "0.73 of the way from Γ to X", "valence_edge_at": "Γ"}, "cell": {"about": "One neutral dopant in a periodic cell with the undoped lattice, so the dopants form an ordered array, all of them substitutional, with no pairs, clusters or compensating defects. It doesn't show whether so much can be dissolved, or how much of it would be active in a real sample. In particular, one neutral dopant can't form a negative DX centre by taking another's electron.", "formula": "C63Sn", "nearest_dopants_apart_ang": 7.1, "vectors_ang": [[7.119, 0.0, 0.0], [0.0, 7.119, 0.0], [0.0, 0.0, 7.119]]}, "structure": {"method": "r²SCAN in VASP 6.6.1 (our patched build), on a k-mesh of 4×4×4, shifted off Γ, with our own optimiser. PBEsol first relaxed 6 starts with no symmetry in a cell of 64 atoms: the dopant on its site, with its neighbours moved out or in, with a bond broken in either of two ways, and shaken. r²SCAN then relaxed the lowest few there, each with the symmetry that it nearly had, and the best once more with no symmetry and a bond stretched. A form with less symmetry is taken only if it's lower by about 0.03 eV. In r²SCAN, a dopant whose valence differs from the replaced atom's began with a moment, and unless one is given lost it, or was lower without it. A hybrid's own relaxation, which wasn't run, might trap a carrier that this leaves free.", "site": "C site, beside 4 C", "point_group": "-43m", "keeps_the_site's_symmetry": true, "dopant's_move_ang": 0.0, "bonds_ang": ["C 1.871", "C 1.871", "C 1.871", "C 1.871"], "the_replaced_atom's_bonds_ang": ["C 1.541", "C 1.541", "C 1.541", "C 1.541"], "atoms_near_the_dopant_ang": ["Sn 0.000 0.000 0.000", "C -1.080 -1.080 -1.080", "C -1.080 1.080 1.080", "C 1.080 -1.080 1.080", "C 1.080 1.080 -1.080", "C -0.027 1.830 1.830", "C 0.027 1.830 -1.830", "C 0.027 -1.830 1.830", "C -0.027 -1.830 -1.830", "C 1.830 -0.027 1.830", "C 1.830 0.027 -1.830", "C 1.830 1.830 -0.027", "C 1.830 -1.830 0.027", "C -1.830 0.027 1.830", "C -1.830 -0.027 -1.830", "C -1.830 1.830 0.027", "C -1.830 -1.830 -0.027", "C 2.678 -0.889 -0.889", "C 2.678 0.889 0.889", "C -2.678 -0.889 0.889", "C -2.678 0.889 -0.889", "C -0.889 2.678 -0.889", "C -0.889 -2.677 0.889", "C -0.889 -0.889 2.678", "C -0.889 0.889 -2.677", "C 0.889 2.678 0.889", "C 0.889 -2.677 -0.889", "C 0.889 -0.889 -2.677", "C 0.889 0.889 2.678"]}, "lattice_strain": {"method": "r²SCAN in VASP 6.6.1 (our patched build): the doped cell's stress, less the undoped cell's and corrected for the plane waves' cutoff and the forces left on its atoms, over the host's stiffness. This is the strain that would free the cell, to first order, averaged over the dopant's orientations. It includes the free carriers' own effect. The bands below are at the undoped lattice, and the gap's further change is the undoped host's under this strain, in r²SCAN.", "known_error": "Against measured lattices, for 17 dopants in Si, Ge, diamond, GaAs, GaSb and two oxides, the median error in the strain over the dopants' density was 0.25 Å³, or 9%, with every sign right, which passed our check. In those oxides, Nb's in SrTiO₃ was 1% too large, and Sn's in In₂O₃ 37% too small. It has no layered host.", "mean_linear_strain_percent": 1.612, "linear_strain_over_the_dopants'_density_ang3": 5.82, "gap's_further_change_eV": -0.111}, "bands": {"method": "Each method is a self-consistent run in VASP 6.6.1 (our patched build) on the structure above, with a Gaussian smearing of 0.08 eV and no spin–orbit coupling. Our own script unfolds its orbitals by projecting them on the host's Bloch states. A doped cell's band edge is where most of the weight of the host's edge state has gone, so the dopant's own states may lie in the gap beyond it. Where the dopant splits degenerate states, an edge or valley is the mean of those that fold onto one k-point of the cell. Changes are from the same cell with no dopant, and an edge's own shift is against the mean potential at the cores of the host's atoms beyond the dopant's neighbours. A share on an atom is that of the weight within all the atoms' spheres. Carriers count as free where over half of their orbital (or 35%, if that gives a whole number of them) lies on the host's few states nearest the edge, or nearly all on its nearest dozen, and the edge itself holds some. Two filled orbitals that share one such state evenly count as one. The plane waves reach 430 eV, with the PAW files C_GW and Sn_d. The array folds host states near the conduction edge onto each other, and the dopant's self-consistent potential mixes them. The scattering potential is the root-mean-square matrix element between those that first become nearly level, about 0.00 eV from the edge and 0.88 Å⁻¹ apart, times the cell's volume. Where a second band is nearly level at the same wavevector, the mean includes the element with it too, which may be zero by symmetry. In the Born approximation the rate of scattering between them goes as its square. It isn't a mobility, and says nothing of scattering between other states. It's left out where the dopant mixes them strongly with further levels. Levels are from the doped cell's valence edge, and their ranges are over the k-points that were run. The dopant's own are the states with over a quarter of their weight on it, within the energies that were looked at.", "known_error": "For 11 isovalent dopants in tetrahedral hosts and In₂O₃, HSE06's change of gap, with the lattice free, always had the measured sign, and a median error of 0.02 eV, or 18% (15 to 34% in the meta-GGAs). It missed our check on the differences between one host's dopants. In our tests on F in ZnO and Al in Si, a cutoff of 620 eV with finer grids moved the meta-GGAs' change of gap, Fermi level and mass by at most 1%. For Al in 54 atoms of Si, a finer k-mesh moved HSE06's by 3%, 1% and under 1%. The array's shape matters. For 147 dopants in two shapes of cell, scaled to one concentration, r²SCAN's change of gap differed by a median of 0.012 eV (28% of it), and for one in ten by over 0.04 eV, or more than its own size.", "HSE06, a screened hybrid": {"k_mesh": "3×3×3, through Γ", "spin": "It was run without spin.", "outcome": "It gives no free carriers.", "undoped_gap_eV": 5.295, "gap_change_eV": -0.576, "conduction_edge": {"shift_eV": -0.041, "weight_kept_percent": 92, "on_the_dopant_percent": 4.5, "split_between": [{"shift_eV": -0.112, "weight_percent": 45}, {"shift_eV": 0.028, "weight_percent": 47}]}, "valence_edge": {"shift_eV": 0.536, "weight_kept_percent": 65, "on_the_dopant_percent": 14.0, "split_between": [{"shift_eV": -1.092, "weight_percent": 30}, {"shift_eV": 0.536, "weight_percent": 65}]}, "gap_between_the_cell's_filled_and_empty_bands_at_the_k_points_run_eV": 4.645, "scattering_potential_for_electrons_eV_ang3": 25.0, "notes": ["The cell's own gap is narrower than that between these edges, since other states lie between them."]}, "r²SCAN, a meta-GGA": {"k_mesh": "6×6×6, shifted off Γ", "spin": "It was run without spin.", "outcome": "It gives no free carriers.", "undoped_gap_eV": 4.331, "gap_change_eV": -0.568, "conduction_edge": {"shift_eV": -0.031, "weight_kept_percent": 91, "on_the_dopant_percent": 4.1, "split_between": [{"shift_eV": -0.094, "weight_percent": 47}, {"shift_eV": 0.036, "weight_percent": 44}]}, "valence_edge": {"shift_eV": 0.537, "weight_kept_percent": 64, "on_the_dopant_percent": 14.0, "split_between": [{"shift_eV": -1.062, "weight_percent": 31}, {"shift_eV": 0.537, "weight_percent": 64}]}, "gap_between_the_cell's_filled_and_empty_bands_at_the_k_points_run_eV": 3.697, "scattering_potential_for_electrons_eV_ang3": 23.0, "notes": ["The cell's own gap is narrower than that between these edges, since other states lie between them."]}, "TASK, a meta-GGA made for band gaps": {"k_mesh": "6×6×6, shifted off Γ", "spin": "It was run without spin.", "outcome": "It gives no free carriers.", "undoped_gap_eV": 4.302, "gap_change_eV": -0.545, "conduction_edge": {"shift_eV": -0.02, "weight_kept_percent": 91, "on_the_dopant_percent": 3.8, "split_between": [{"shift_eV": -0.084, "weight_percent": 48}, {"shift_eV": 0.051, "weight_percent": 43}]}, "valence_edge": {"shift_eV": 0.524, "weight_kept_percent": 69, "on_the_dopant_percent": 13.0, "split_between": [{"shift_eV": -1.223, "weight_percent": 27}, {"shift_eV": 0.524, "weight_percent": 69}]}, "gap_between_the_cell's_filled_and_empty_bands_at_the_k_points_run_eV": 3.691, "scattering_potential_for_electrons_eV_ang3": 24.0, "notes": ["The cell's own gap is narrower than that between these edges, since other states lie between them."]}, "LAK, a meta-GGA made for gaps and bonding": {"k_mesh": "6×6×6, shifted off Γ", "spin": "It was run without spin.", "outcome": "It gives no free carriers.", "undoped_gap_eV": 4.748, "gap_change_eV": -0.633, "conduction_edge": {"shift_eV": -0.034, "weight_kept_percent": 91, "on_the_dopant_percent": 4.1, "split_between": [{"shift_eV": -0.1, "weight_percent": 48}, {"shift_eV": 0.041, "weight_percent": 42}]}, "valence_edge": {"shift_eV": 0.599, "weight_kept_percent": 62, "on_the_dopant_percent": 16.0, "split_between": [{"shift_eV": -1.043, "weight_percent": 33}, {"shift_eV": 0.599, "weight_percent": 62}]}, "gap_between_the_cell's_filled_and_empty_bands_at_the_k_points_run_eV": 4.047, "scattering_potential_for_electrons_eV_ang3": 25.0, "dopant's_own_levels": [{"shell": "p", "lies": "in the valence band", "mean_eV": -0.91, "range_eV": [-1.32, -0.47], "filled_percent": 100, "on_the_dopant_percent": 27}], "energies_looked_at_eV": [-2.5, 7.6], "notes": ["The cell's own gap is narrower than that between these edges, since other states lie between them."]}, "agreement": "The methods agree on the number of free carriers. At the undoped lattice the gap narrows in HSE06, r²SCAN, TASK and LAK."}, "run_times": ["PBEsol relaxation of a doped cell in VASP, 6 runs (64 atoms): 93 to 233 s each on 8 vCPUs (AMD EPYC, Intel Xeon).", "r²SCAN relaxation of a doped cell in VASP (64 atoms): 229 s on 8 vCPUs (AMD EPYC).", "r²SCAN relaxation of a doped cell in VASP (64 atoms): 509 s on 32 vCPUs (Intel Xeon).", "r²SCAN stress of the doped cell in VASP (64 atoms): 396 s on 8 vCPUs (AMD EPYC).", "r²SCAN stress of the undoped cell in VASP (64 atoms): 388 s on 8 vCPUs (AMD EPYC).", "r²SCAN bands of the doped cell in VASP (64 atoms): 359 s on 8 vCPUs (AMD EPYC).", "r²SCAN bands of the undoped cell in VASP (64 atoms): 96 s on 32 vCPUs (AMD EPYC).", "TASK bands of the doped cell in VASP (64 atoms): 260 s on 8 vCPUs (Intel Xeon).", "TASK bands of the undoped cell in VASP (64 atoms): 151 s on 32 vCPUs (AMD EPYC).", "LAK bands of the doped cell in VASP (64 atoms): 299 s on 8 vCPUs (Intel Xeon).", "LAK bands of the undoped cell in VASP (64 atoms): 108 s on 32 vCPUs (AMD EPYC).", "HSE06 bands of the doped cell in VASP (64 atoms): 1,623 s on 32 vCPUs (Intel Xeon).", "HSE06 bands of the undoped cell in VASP (64 atoms): 1,536 s on 32 vCPUs (AMD EPYC)."]}